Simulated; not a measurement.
{"formula": "TlAgCd2Cl8", "space_group": "P2/m", "property": "band gap", "method": {"name": "HSE06, without phonons or spin–orbit coupling, but for the values that name the coupling", "program": "dft", "known_error": "In our tests on 80 compounds of Cu or Ag, HSE06 missed the measured gap by 0.35 eV on average, and was usually too narrow."}, "notes": ["HSE06's band edges were sought on its k-mesh, at points where the ground state's bands lie at or near their edges, and where its own levels pointed to a narrower gap. So a place that symmetry doesn't fix is usually taken from those bands, and is only rough.", "The change that spin–orbit coupling makes to the gap is from HSE06 made self-consistent with it.", "In our tests on five halides of Tl or Pb, HSE06's gap with the coupling was 0.4 to 1.0 eV narrower than the measured one.", "Coordinates of k are in the reciprocal axes of the conventional cell."], "structure": {"cell": {"a": 5.993, "b": 7.779, "c": 6.391, "beta": 90.41}, "sites": [["Tl", "1a", 0, 0, 0], ["Ag", "1b", 0, 0.5, 0], ["Cd", "2l", 0.5, 0.2556, 0.5], ["Cl", "2m", 0.2565, 0, 0.649], ["Cl", "2n", 0.264, 0.5, 0.6542], ["Cl", "4o", 0.2464, 0.2399, 0.1529]], "relaxed_in": "r²SCAN+rVV10", "starting_structure": "a calculated one from the Alexandria database"}, "values": {"band_gap_eV": 1.65, "gap_type": "indirect", "valence_top_at": "near k = (0.23, 0.5, −0.25)", "conduction_bottom_at": "Γ", "least_direct_gap_eV": 1.8, "least_direct_gap_at": "Γ", "band_gap_with_spin_orbit_eV": 1.65, "least_direct_gap_with_spin_orbit_eV": 1.79}, "ground_state": {"method": "r²SCAN+rVV10", "program": "dft", "energy_above_hull_meV_per_atom": 26, "band_gap_eV": 0.76, "band_gap_with_spin_orbit_eV": 0.75, "magnetic_order": "none"}, "run_times": {"this_property": ["HSE06 single point with band energies, 2 runs (12 atoms): 16 s (16 k-points, bands at 1 k-point) and 31 s (54 k-points, bands at 8 k-points) on 16 vCPUs (Intel Xeon).", "HSE06+SOC single point with band energies (12 atoms, 16 k-points, bands at 1 k-point): 98 s on 16 vCPUs (Intel Xeon).", "Together these used 39 vCPU-minutes."]}}